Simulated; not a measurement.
{"formula": "K2PbPaS4", "space_group": "P2/m", "property": "relaxed structure and formation energy", "method": {"name": "r²SCAN+rVV10", "program": "dft", "known_error": "On compounds of Pa to Cm in our tests, with or without rVV10, it missed over 50 measured formation enthalpies by 0.07 to 0.08 eV per atom and 147 volumes by 2.2% on average. Its competing phases and elements may have used any of our builds. Put on one zero, their energies agreed within 0.13 meV per atom in nine of ten, but about one magnetic run in fifty ended in another state."}, "notes": ["A learned potential took the relaxation's first steps, and DFT finished it. No distortion of lower symmetry was looked for, except any that an order of spins or orbitals brings, so the crystal may be unstable against one.", "The values with spin–orbit coupling rest on a further run, with no atom moved and the spins started along c. All the others leave it out. With Pa to Cm we haven't tested the coupling's effect on the formation energy against measurement, and it can differ much between functionals and between programs.", "The hull is built from a list of measured and predicted phases of these elements, in the same method. Most of those were relaxed by a learned potential and then loosely by DFT, which in a few left the potential's cell as it was.", "In our tests the cohesive energies of Th to Cm missed by up to 1 eV per atom.", "Without spin–orbit coupling, which lowers free atoms of Tl, Pb, Bi and Po, the cohesive energy is too high.", "A label such as K1 counts that element's sites, in the structure's order.", "The formation energy is relative to bcc K, fcc Pb, tetragonal Pa and orthorhombic S₈.", "Our list of phases has no other structure of this formula, so none was compared.", "Few compounds of Pa have been made, so a missing competing phase is likelier than usual.", "A partly filled 5f shell has several states in r²SCAN, and a calculation can end in one that is up to 0.1 eV per atom above the lowest, with another gap and another ranking of the magnetic orders.", "The moments on protactinium are the spins alone, without the orbital moment, which opposes the spin and is usually as large or larger. The real moments on protactinium, and their order, may be quite different, or they may vanish.", "Protactinium has no stable isotope, so this crystal is radioactive.", "With spin–orbit coupling a gap in r²SCAN+rVV10 is usually too narrow, so it needn't be nearer the real one than the gap without.", "r²SCAN+rVV10 can choose the wrong magnetic order, or give one to a crystal that really has none."], "caution": "Some of these results are doubtful; see the notes after them.", "values": {"formation_energy_eV_per_atom": -1.52, "energy_above_hull_meV_per_atom": 9, "cohesive_energy_eV_per_atom": 4.53, "band_gap_eV": 0.67, "gap_is_direct": true, "least_direct_gap_eV": 0.67, "density_g_per_cm3": 4.85, "volume_Å3_per_atom": 27.61, "magnetic_order": "antiferromagnetic", "kind_of_order_is_decided_in_this_method": true, "net_moment_μB_per_formula_unit": 0.0, "formation_energy_with_spin_orbit_eV_per_atom": -1.486, "band_gap_with_spin_orbit_eV": 0.52, "dimensions_of_bonding": 3, "is_polar": false, "nearest_neighbours_Å": {"Pa–S": 2.71, "Pb–S": 2.96, "K–S": 3.11}, "neighbours": {"K1": "6 S (4 at 3.27 and 2 at 3.33 Å) [KS₆ octahedron, angles 79 to 101°]", "K2": "6 S (2 at 3.11 and 4 at 3.13 Å) [KS₆ octahedron, angles 78 to 102°]", "Pb": "6 S at 2.96 Å [PbS₆ octahedron, angles 81 to 99°]", "Pa": "6 S (2 at 2.71 and 4 at 2.80 Å) [PaS₆ octahedron, angles 83 to 97°]", "S1": "1 Pa at 2.71 Å, 2 Pb at 2.96 Å and 3 K (2 at 3.13 and 1 at 3.33 Å)", "S2": "2 Pa at 2.80 Å, 1 Pb at 2.96 Å and 3 K (1 at 3.11 and 2 at 3.27 Å)"}, "lowest_mixture_of_other_formulas": [{"formula": "K3PaS4", "space_group": "P2/c", "share_of_atoms": 0.6, "formation_energy_eV_per_atom": -1.751, "structure_is_by_analogy": true}, {"formula": "KPa2S5", "space_group": "P2_1/c", "share_of_atoms": 0.2, "formation_energy_eV_per_atom": -1.89, "structure_is_by_analogy": true}, {"formula": "PbS", "space_group": "Fm-3m", "share_of_atoms": 0.15, "formation_energy_eV_per_atom": -0.671, "structure_is_from": "the Materials Project"}, {"formula": "Pb", "share_of_atoms": 0.05}], "energy_above_that_mixture_meV_per_atom": 9}, "structure": {"cell": {"a": 7.324, "b": 4.182, "c": 7.59, "beta": 108.15}, "sites": [["K", "1a", 0, 0, 0], ["K", "1e", 0.5, 0.5, 0], ["Pb", "1f", 0, 0.5, 0.5], ["Pa", "1g", 0.5, 0, 0.5], ["S", "2m", 0.2629, 0, 0.712], ["S", "2n", 0.2816, 0.5, 0.2923]], "relaxed_in": "r²SCAN+rVV10", "before_relaxation": {"source": "a calculated one from the Alexandria database", "space_group": "P2/m", "cell": {"a": 7.397, "b": 4.181, "c": 7.701, "beta": 107.89}, "sites": [["K", "1a", 0, 0, 0], ["K", "1e", 0.5, 0.5, 0], ["Pb", "1f", 0, 0.5, 0.5], ["Pa", "1g", 0.5, 0, 0.5], ["S", "2m", 0.2648, 0, 0.7089], ["S", "2n", 0.2848, 0.5, 0.2967]]}}, "notes_on_the_results": {"notes": ["Through its 6 S, Pb shares edges with 2 Pb and 4 Pa. Through its 6 S, Pa shares edges with 4 Pb and 2 Pa. That count leaves out K.", "Against the structure on which the magnetic orders were first compared, the lowest one's relaxation strains the crystal by up to 1.4%.", "Its gap is called direct or indirect in the zone of the magnetic cell, which is 4 times as large as the crystal's primitive cell and folds its bands. r²SCAN puts the filled 5f levels of protactinium too high and the empty ones too low, so the real gap may be much wider than r²SCAN's.", "Spin–orbit coupling changes the gap by at most a third, and on average narrows the direct gaps by under a third of the least one, so the bands are taken not to be inverted by it. Its band edges weren't searched for again with spin–orbit coupling, so its gap with that may be too wide."]}, "run_times": {"relaxation_and_ground_state": ["The learned potential PET-MAD, first guess at the structure, which DFT may not use (8 atoms): 9 s on 4 vCPUs (AMD EPYC).", "r²SCAN+rVV10 single point (8 atoms, 48 k-points, spin-polarised): 56 s on 4 vCPUs (Intel Xeon).", "r²SCAN+rVV10 single point, 16 runs (spin-polarised): from 11 s (8 atoms, 160 k-points, light settings) to 3.4 min (32 atoms, 48 k-points, light settings) on 16 vCPUs, summing to 18 min.", "r²SCAN+rVV10 relaxation, 4 runs (spin-polarised): from 2.6 min (8 atoms, 384 k-points, 4 steps) to 9.0 min (32 atoms, 20 k-points, 5 steps) on 16 vCPUs (Intel Xeon), summing to 24 min.", "r²SCAN+rVV10 single point (8 atoms, 144 k-points, light settings): 13 s on 4 vCPUs (Intel Xeon).", "r²SCAN+rVV10 single point with band energies, 3 runs (32 atoms, spin-polarised): from 2.5 min (16 k-points, bands at 12 k-points) to 6.7 min (48 k-points, bands at 86 k-points) on 16 vCPUs (Intel Xeon), summing to 14 min.", "r²SCAN+rVV10+SOC single point with band energies (32 atoms, 16 k-points, bands at 12 k-points): 2.7 min on 16 vCPUs (Intel Xeon).", "Together these used 16 vCPU-hours."]}}